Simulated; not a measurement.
{"formula": "Be3N2", "space_group": "P6_3/mmc", "property": "surface energy and band edges", "of": {"face": "(1 0 -1 0)", "termination": "Be2N, with Be2N2 at 0.82 Å beneath it as cut"}, "method": {"name": "r²SCAN on a slab, with HSE06 for the band edges that are marked so", "program": "dft", "known_error": "In our tests on ten faces, ionisation energies were on average 0.4 eV off in HSE06 and 0.8 in r²SCAN, and up to 1.1 and 1.7 too low (MgO), and seven faces' affinities 0.3 and 0.4 eV off on average, and up to 0.9 and 1.2; the surface energy is untested."}, "notes": ["The band edges are the crystal's own, and leave out the face's states in the gap.", "The cut breaks 21.7 Be–N (1.64 to 1.81 Å) bonds per nm², for the two new faces together.", "The slab is bare and stoichiometric. A learned potential (PET-OMat) chose its cut and starting positions, from which r²SCAN relaxed it, with its middle held. A reconstruction may have been missed.", "The remaining notes are on the crystal's structure and ground state.", "A real form can lie above another if it is made at high pressure or temperature. DFT can also misrank two forms, as r²SCAN puts rutile above anatase, and hcp Co above bcc.", "The gap in r²SCAN is typically 20 to 30% too narrow, by our tests."], "caution": "Some of these results are doubtful; see the notes after them.", "values": {"surface_energy_J_per_m2": 1.61, "ionisation_energy_eV": 5.19, "electron_affinity_eV": 1.17, "ionisation_energy_hse06_eV": 5.7, "electron_affinity_hse06_eV": 1.06, "gap_at_face_eV": 3.79, "empty_surface_states_below_conduction_bottom_eV": 0.22, "tensile_surface_stress_averaged_over_directions_N_per_m": 2.4, "outer_atoms_move_out_from_slab_middle_A": {"Be": {"least": -0.24, "greatest": -0.11}, "N": -0.04}}, "structure": {"cell": {"a": 2.836, "c": 9.727}, "sites": [["Be", "2b", 0, 0, 0.25], ["Be", "4f", "1/3", "2/3", 0.0782], ["N", "2a", 0, 0, 0], ["N", "2c", "1/3", "2/3", 0.25]], "relaxed_in": "r²SCAN", "starting_structure": "a calculated one from the Materials Project", "slab": {"atoms": 80, "thickness_A": 19.7, "surface_cell": {"a": 2.84, "b": 9.73, "gamma": 90.0}}}, "ground_state": {"method": "r²SCAN", "program": "dft", "energy_above_hull_meV_per_atom": 31, "magnetic_order": "none"}, "notes_on_the_results": {"notes": ["Relaxing forms new Be–N bonds of 1.76 Å in place of severed ones.", "The lowest of the face's empty states lies only 1.39 eV under the vacuum level, and so may reach well outside the face.", "The remaining notes are on the crystal's structure and ground state.", "The crystal lies 31 meV per atom above another structure of this formula, a measured one (COD 7222775) in space group Ia-3."]}, "run_times": {"this_property": ["The learned potential PET-OMat, first guess at the structure, which DFT may not use (10 atoms): 8 s on 4 vCPUs (Intel Xeon).", "The learned potential PET-OMat, screening and relaxations of candidate slabs, 3 runs (at most 128 atoms): from 74 s (1 face) to 6.5 min (13 faces) on 16 vCPUs, summing to 11 min.", "r²SCAN relaxation in a fixed cell, 6 runs (cell with vacuum): from 14 s (50 atoms, 12 k-points, 6 steps) to 36 s (120 atoms, 8 k-points, 5 steps) on 16 vCPUs (AMD EPYC), summing to 2.3 min.", "r²SCAN single point, 8 runs (cell with vacuum): from 9 s (50 atoms, 24 k-points) to 53 s (160 atoms, 8 k-points) on 16 vCPUs, summing to 2.5 min.", "r²SCAN single point, 4 runs: from 6 s (10 atoms, 240 k-points) to 13 s (50 atoms, 10 k-points, cell with vacuum) on 4 vCPUs (AMD EPYC), summing to 35 s.", "r²SCAN single point with band energies, 3 runs (cell with vacuum): from 36 s (80 atoms, 24 k-points, bands at 27 k-points) to 55 s (160 atoms, 8 k-points, bands at 22 k-points) on 16 vCPUs, summing to 2.2 min.", "r²SCAN single point with band energies, 2 runs (10 atoms, bands at 1 k-point): 4 s (98 k-points) and 4 s (192 k-points) on 4 vCPUs (AMD EPYC).", "HSE06 single point with band energies (10 atoms, 98 k-points, bands at 1 k-point): 5 s on 16 vCPUs (AMD EPYC).", "HSE06 single point, 3 runs (cell with vacuum): from 30 s (50 atoms, 10 k-points) to 80 s (100 atoms, 6 k-points) on 16 vCPUs, summing to 2.6 min.", "Together these used 5.7 vCPU-hours.", "These runs were for 3 cuts of its faces together."]}}